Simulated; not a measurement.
{"series": "F, at the dangling bond that H163 leaves in a stack of Si₃N₄ on the polar faces of Al₀.₂₅Ga₀.₇₅N, and in stacks of the same bonding, by the channel's share of Al", "what_changes": "the channel's share of Al", "about": "These values are gathered from the members' own records, and the series may have further members that aren't given here. A pair of members is compared in the methods that have both. The methods disagree on it if two put it in opposite orders, each by more than any stated margin, and it's otherwise too close to tell if one is within that margin. Signs are counted likewise. A percentage is null where the mean size is within the margin. Agreement between methods doesn't show that they're right.", "quantities": [{"quantity": "the binding energy against the free atoms or radicals, in eV, with the Fermi level at mid-gap in the material that each member names", "methods_and_checks": [{"for": ["0%: a dangling bond on N, backed by three Ga, with GaN"], "about": "Plane-wave PAW DFT, with waves that fade out about a cutoff of 510 eV and end at 561, the one k-point (¼, ¼, ¼) and 0.01 eV of Gaussian smearing. The meta-GGA r²SCAN and the screened hybrid HSE06 each relaxed all the atoms, at a fixed lattice. The learned potential PET-MAD proposed the forms. Each defect is in its lowest held charge, and a group such as OH is whole unless a note says otherwise. A layer's band edges are calculated apart, in the same functional on a k-mesh, and lined up by the potential at its inner atoms. They are the bulk material's, and lack a thin layer's confinement, though a monolayer's are those of the lone sheet. A crystal's have r²SCAN's shift from spin–orbit coupling, which nothing else has, and a glass's lie in the tails of its bands. Against 10 measured activation energies of H₂'s reaction with dangling bonds and of the H's loss, with zero-point terms, HSE06 was 0.35 eV off on average (16% of their size). That missed our marks, but beat predicting no change between like cases. The others' mean misses were: HISS 0.36 eV (17%), r²SCAN 0.39 eV (18%). At the Si and Ge of a channel, its barriers counted from H₂ in the gas were on average 0.33 eV too low (21%), and its energies to free an H atom 0.48 eV too high (18%). Some of the measured barriers count from H₂ dissolved in the oxide, which could move that first error by 0.1 eV (6%) either way. Those are all in Si, SiGe, SiC or SiO₂, and no other material's, passivant's or step's energy was checked. r²SCAN's anharmonic X–H stretches were on average 2.6% from 12 measured ones, some of them on free surfaces. That failed our check, as it did no better between like cases than predicting no change. Against 10 measured levels of dangling bonds at Si and SiC under SiO₂, HSE06 was 0.58 eV off on average (28% of the gap). That failed our check, as it did no better between like cases than predicting no change. On Si its +1/0 levels were on average 0.31 eV too low (28%), and its 0/−1 levels 0.13 eV too high (12%). On SiC those of a C adatom over a second-layer C, which may not be the measured centre, were 2.01 eV too high (62%). On the hollow site, which was tried afterwards, its +1/0 level was 0.43 eV too low (13%), and its 0/−1 level 0.92 eV too high (28%). Against 46 measured levels of main-group defects in bulk crystals, placed in the middle of such stacks' channels, HSE06 gave a value for 43, and was 0.13 eV off on average (7% of the gap). That missed our marks, but beat predicting no change between like cases. Against 24 measured levels of transition metals placed likewise, HSE06 was 0.18 eV off on average (13% of the gap). That passed our check. Against 9 measured levels in insulators, which are less surely assigned, HSE06 gave a value for 7, and was 0.54 eV off on average (8% of the insulator's calculated gap), mostly too low. That missed our marks, but beat predicting no change between like cases. Against 36 measured valence offsets at insulators, HSE06 was 0.73 eV off on average (36% of their size), mostly too low. That missed our marks, but beat predicting no change between like cases. HSE06's isotropic hyperfine couplings were a median of 22% from 9 measured ones. That missed our marks, but beat predicting no change between like cases. For Si₃N₄ on the polar faces of GaN, the HSE06 barrier for holes from amorphous Si₃N₄ into GaN, at its (0001) face, is 0.10 eV (23%) over the median of 4 laboratories' measurements, which span 1.6 eV. For Si₃N₄ on the polar faces of GaN, the HSE06 barrier for holes from GaN into amorphous Si₃N₄, at its (000-1) face, is 0.51 eV (11% of the latter layer's calculated gap) under the median of 2 laboratories' measurements. At the nitride's K centre (a dangling bond on Si with three N behind it), HSE06 had the neutral's spin on that Si, as measured, at 6 of 6 sites, and the measured negative U at 2 of 6 sites (with no value at 1). The mean of its two levels was 1.22 eV too low (27% of the gap). This is no independent check. "}, {"for": ["25%: a dangling bond on N, backed by two Ga and one Al, with Al₀.₂₅Ga₀.₇₅N"], "about": "Plane-wave PAW DFT, with waves that fade out about a cutoff of 510 eV and end at 561, the one k-point (¼, ¼, ¼) and 0.01 eV of Gaussian smearing. The meta-GGA r²SCAN and the screened hybrid HSE06 each relaxed all the atoms, at a fixed lattice. The learned potential PET-MAD proposed the forms. Each defect is in its lowest held charge, and a group such as OH is whole unless a note says otherwise. A layer's band edges are calculated apart, in the same functional on a k-mesh, and lined up by the potential at its inner atoms. They are the bulk material's, and lack a thin layer's confinement, though a monolayer's are those of the lone sheet. A crystal's have r²SCAN's shift from spin–orbit coupling, which nothing else has, and a glass's lie in the tails of its bands. Against 10 measured activation energies of H₂'s reaction with dangling bonds and of the H's loss, with zero-point terms, HSE06 was 0.35 eV off on average (16% of their size). That missed our marks, but beat predicting no change between like cases. The others' mean misses were: HISS 0.36 eV (17%), r²SCAN 0.39 eV (18%). At the Si and Ge of a channel, its barriers counted from H₂ in the gas were on average 0.33 eV too low (21%), and its energies to free an H atom 0.48 eV too high (18%). Some of the measured barriers count from H₂ dissolved in the oxide, which could move that first error by 0.1 eV (6%) either way. Those are all in Si, SiGe, SiC or SiO₂, and no other material's, passivant's or step's energy was checked. r²SCAN's anharmonic X–H stretches were on average 2.6% from 12 measured ones, some of them on free surfaces. That failed our check, as it did no better between like cases than predicting no change. Against 10 measured levels of dangling bonds at Si and SiC under SiO₂, HSE06 was 0.58 eV off on average (28% of the gap). That failed our check, as it did no better between like cases than predicting no change. On Si its +1/0 levels were on average 0.31 eV too low (28%), and its 0/−1 levels 0.13 eV too high (12%). On SiC those of a C adatom over a second-layer C, which may not be the measured centre, were 2.01 eV too high (62%). On the hollow site, which was tried afterwards, its +1/0 level was 0.43 eV too low (13%), and its 0/−1 level 0.92 eV too high (28%). Against 46 measured levels of main-group defects in bulk crystals, placed in the middle of such stacks' channels, HSE06 gave a value for 43, and was 0.13 eV off on average (7% of the gap). That missed our marks, but beat predicting no change between like cases. Against 24 measured levels of transition metals placed likewise, HSE06 was 0.18 eV off on average (13% of the gap). That passed our check. Against 9 measured levels in insulators, which are less surely assigned, HSE06 gave a value for 7, and was 0.54 eV off on average (8% of the insulator's calculated gap), mostly too low. That missed our marks, but beat predicting no change between like cases. Against 36 measured valence offsets at insulators, HSE06 was 0.73 eV off on average (36% of their size), mostly too low. That missed our marks, but beat predicting no change between like cases. HSE06's isotropic hyperfine couplings were a median of 22% from 9 measured ones. That missed our marks, but beat predicting no change between like cases. For Si₃N₄ on the polar faces of Al₀.₂₅Ga₀.₇₅N, the HSE06 barrier for holes from Al₀.₂₅Ga₀.₇₅N into amorphous Si₃N₄, at its (0001) face, is 0.83 eV (19% of the latter layer's calculated gap) under one laboratory's measurement. For Si₃N₄ on the polar faces of Al₀.₂₅Ga₀.₇₅N, the HSE06 barrier for electrons from Al₀.₂₅Ga₀.₇₅N into amorphous Si₃N₄, at its (0001) face, is 0.70 eV (94%) over one laboratory's measurement. At the nitride's K centre (a dangling bond on Si with three N behind it), HSE06 had the neutral's spin on that Si, as measured, at 6 of 6 sites, and the measured negative U at 2 of 6 sites (with no value at 1). The mean of its two levels was 1.22 eV too low (27% of the gap). This is no independent check. "}], "members": [{"member": "0%: a dangling bond on N, backed by three Ga, with GaN", "note": "At mid-gap HSE06 has the charge −1 when bare, and 0 with the passivant. The stack was built round an H atom at this site, so a larger passivant may have less room than one that was there as the insulator grew. In HSE06's charge −1 the passivant has left the defect's own atoms, and bonds to Ga24 and Si196. In HSE06's charge −2 the passivant has left the defect's own atoms, and bonds to Ga24 and Si196. With the passivant: In HSE06's charge −1 and −2 every held start rebonded, so that the defect left the site at which it was made, or spread into the glass. A level to a charge that stayed includes that rearrangement, which needn't be undone when the carrier returns.", "HSE06": 2.26, "HISS": 2.35, "r²SCAN": 2.39}, {"member": "25%: a dangling bond on N, backed by two Ga and one Al, with Al₀.₂₅Ga₀.₇₅N", "note": "At mid-gap HSE06 has the charge −1 when bare, and 0 with the passivant. The stack was built round an H atom at this site, so a larger passivant may have less room than one that was there as the insulator grew. In HSE06's charge −1 the passivant has left the defect's own atoms, and bonds to Ga24 and Si196. In HSE06's charge −2 the passivant has left the defect's own atoms, and bonds to Ga24 and Si196. With the passivant: In HSE06's charge −1 and −2 every held start rebonded, so that the defect left the site at which it was made, or spread into the glass. A level to a charge that stayed includes that rearrangement, which needn't be undone when the carrier returns. With the passivant: In r²SCAN charge +3 lies 2.44 eV lower, by its relaxation alone, once the defect has moved to a site nearby, which isn't counted here. With the passivant: In HSE06's charge +4 and +2 the stack's own anions have bonded to each other (N237–N263, N263–N268 and N256–N268), which takes two holes. A level that makes such a bond may be the stack's own, and the search reaches it beside only some defects. ", "HSE06": 2.14, "HISS": 2.29, "r²SCAN": 2.37}], "agreement": {"margin": 0.05, "all methods": {"on_each_member's_sign": {"agree": 2, "disagree": 0}, "on_each_pair's_order": {"agree": 0, "disagree": 0, "too_close_to_tell": 1}}, "HISS against HSE06": {"on_each_member's_sign": {"agree": 2, "disagree": 0}, "on_each_pair's_order": {"agree": 1, "disagree": 0}, "mean_difference": 0.12, "mean_absolute_difference_as_percent_of_the_mean_size": 5.5, "mean_absolute_difference_in_changes_between_members_as_percent_of_their_mean_size": 50.0}, "r²SCAN against HSE06": {"on_each_member's_sign": {"agree": 2, "disagree": 0}, "on_each_pair's_order": {"agree": 0, "disagree": 0, "too_close_to_tell": 1}, "mean_difference": 0.18, "mean_absolute_difference_as_percent_of_the_mean_size": 8.2, "mean_absolute_difference_in_changes_between_members_as_percent_of_their_mean_size": 83.3}}}, {"quantity": "the energy that passivation takes up, in eV, with atoms exchanged with their elements and the Fermi level at mid-gap in the material that each member names", "methods_and_checks": [{"for": ["0%: a dangling bond on N, backed by three Ga, with GaN"], "about": "Plane-wave PAW DFT, with waves that fade out about a cutoff of 510 eV and end at 561, the one k-point (¼, ¼, ¼) and 0.01 eV of Gaussian smearing. The meta-GGA r²SCAN and the screened hybrid HSE06 each relaxed all the atoms, at a fixed lattice. The learned potential PET-MAD proposed the forms. Each defect is in its lowest held charge, and a group such as OH is whole unless a note says otherwise. A layer's band edges are calculated apart, in the same functional on a k-mesh, and lined up by the potential at its inner atoms. They are the bulk material's, and lack a thin layer's confinement, though a monolayer's are those of the lone sheet. A crystal's have r²SCAN's shift from spin–orbit coupling, which nothing else has, and a glass's lie in the tails of its bands. Against 10 measured activation energies of H₂'s reaction with dangling bonds and of the H's loss, with zero-point terms, HSE06 was 0.35 eV off on average (16% of their size). That missed our marks, but beat predicting no change between like cases. The others' mean misses were: HISS 0.36 eV (17%), r²SCAN 0.39 eV (18%). At the Si and Ge of a channel, its barriers counted from H₂ in the gas were on average 0.33 eV too low (21%), and its energies to free an H atom 0.48 eV too high (18%). Some of the measured barriers count from H₂ dissolved in the oxide, which could move that first error by 0.1 eV (6%) either way. Those are all in Si, SiGe, SiC or SiO₂, and no other material's, passivant's or step's energy was checked. r²SCAN's anharmonic X–H stretches were on average 2.6% from 12 measured ones, some of them on free surfaces. That failed our check, as it did no better between like cases than predicting no change. Against 10 measured levels of dangling bonds at Si and SiC under SiO₂, HSE06 was 0.58 eV off on average (28% of the gap). That failed our check, as it did no better between like cases than predicting no change. On Si its +1/0 levels were on average 0.31 eV too low (28%), and its 0/−1 levels 0.13 eV too high (12%). On SiC those of a C adatom over a second-layer C, which may not be the measured centre, were 2.01 eV too high (62%). On the hollow site, which was tried afterwards, its +1/0 level was 0.43 eV too low (13%), and its 0/−1 level 0.92 eV too high (28%). Against 46 measured levels of main-group defects in bulk crystals, placed in the middle of such stacks' channels, HSE06 gave a value for 43, and was 0.13 eV off on average (7% of the gap). That missed our marks, but beat predicting no change between like cases. Against 24 measured levels of transition metals placed likewise, HSE06 was 0.18 eV off on average (13% of the gap). That passed our check. Against 9 measured levels in insulators, which are less surely assigned, HSE06 gave a value for 7, and was 0.54 eV off on average (8% of the insulator's calculated gap), mostly too low. That missed our marks, but beat predicting no change between like cases. Against 36 measured valence offsets at insulators, HSE06 was 0.73 eV off on average (36% of their size), mostly too low. That missed our marks, but beat predicting no change between like cases. HSE06's isotropic hyperfine couplings were a median of 22% from 9 measured ones. That missed our marks, but beat predicting no change between like cases. For Si₃N₄ on the polar faces of GaN, the HSE06 barrier for holes from amorphous Si₃N₄ into GaN, at its (0001) face, is 0.10 eV (23%) over the median of 4 laboratories' measurements, which span 1.6 eV. For Si₃N₄ on the polar faces of GaN, the HSE06 barrier for holes from GaN into amorphous Si₃N₄, at its (000-1) face, is 0.51 eV (11% of the latter layer's calculated gap) under the median of 2 laboratories' measurements. At the nitride's K centre (a dangling bond on Si with three N behind it), HSE06 had the neutral's spin on that Si, as measured, at 6 of 6 sites, and the measured negative U at 2 of 6 sites (with no value at 1). The mean of its two levels was 1.22 eV too low (27% of the gap). This is no independent check. "}, {"for": ["25%: a dangling bond on N, backed by two Ga and one Al, with Al₀.₂₅Ga₀.₇₅N"], "about": "Plane-wave PAW DFT, with waves that fade out about a cutoff of 510 eV and end at 561, the one k-point (¼, ¼, ¼) and 0.01 eV of Gaussian smearing. The meta-GGA r²SCAN and the screened hybrid HSE06 each relaxed all the atoms, at a fixed lattice. The learned potential PET-MAD proposed the forms. Each defect is in its lowest held charge, and a group such as OH is whole unless a note says otherwise. A layer's band edges are calculated apart, in the same functional on a k-mesh, and lined up by the potential at its inner atoms. They are the bulk material's, and lack a thin layer's confinement, though a monolayer's are those of the lone sheet. A crystal's have r²SCAN's shift from spin–orbit coupling, which nothing else has, and a glass's lie in the tails of its bands. Against 10 measured activation energies of H₂'s reaction with dangling bonds and of the H's loss, with zero-point terms, HSE06 was 0.35 eV off on average (16% of their size). That missed our marks, but beat predicting no change between like cases. The others' mean misses were: HISS 0.36 eV (17%), r²SCAN 0.39 eV (18%). At the Si and Ge of a channel, its barriers counted from H₂ in the gas were on average 0.33 eV too low (21%), and its energies to free an H atom 0.48 eV too high (18%). Some of the measured barriers count from H₂ dissolved in the oxide, which could move that first error by 0.1 eV (6%) either way. Those are all in Si, SiGe, SiC or SiO₂, and no other material's, passivant's or step's energy was checked. r²SCAN's anharmonic X–H stretches were on average 2.6% from 12 measured ones, some of them on free surfaces. That failed our check, as it did no better between like cases than predicting no change. Against 10 measured levels of dangling bonds at Si and SiC under SiO₂, HSE06 was 0.58 eV off on average (28% of the gap). That failed our check, as it did no better between like cases than predicting no change. On Si its +1/0 levels were on average 0.31 eV too low (28%), and its 0/−1 levels 0.13 eV too high (12%). On SiC those of a C adatom over a second-layer C, which may not be the measured centre, were 2.01 eV too high (62%). On the hollow site, which was tried afterwards, its +1/0 level was 0.43 eV too low (13%), and its 0/−1 level 0.92 eV too high (28%). Against 46 measured levels of main-group defects in bulk crystals, placed in the middle of such stacks' channels, HSE06 gave a value for 43, and was 0.13 eV off on average (7% of the gap). That missed our marks, but beat predicting no change between like cases. Against 24 measured levels of transition metals placed likewise, HSE06 was 0.18 eV off on average (13% of the gap). That passed our check. Against 9 measured levels in insulators, which are less surely assigned, HSE06 gave a value for 7, and was 0.54 eV off on average (8% of the insulator's calculated gap), mostly too low. That missed our marks, but beat predicting no change between like cases. Against 36 measured valence offsets at insulators, HSE06 was 0.73 eV off on average (36% of their size), mostly too low. That missed our marks, but beat predicting no change between like cases. HSE06's isotropic hyperfine couplings were a median of 22% from 9 measured ones. That missed our marks, but beat predicting no change between like cases. For Si₃N₄ on the polar faces of Al₀.₂₅Ga₀.₇₅N, the HSE06 barrier for holes from Al₀.₂₅Ga₀.₇₅N into amorphous Si₃N₄, at its (0001) face, is 0.83 eV (19% of the latter layer's calculated gap) under one laboratory's measurement. For Si₃N₄ on the polar faces of Al₀.₂₅Ga₀.₇₅N, the HSE06 barrier for electrons from Al₀.₂₅Ga₀.₇₅N into amorphous Si₃N₄, at its (0001) face, is 0.70 eV (94%) over one laboratory's measurement. At the nitride's K centre (a dangling bond on Si with three N behind it), HSE06 had the neutral's spin on that Si, as measured, at 6 of 6 sites, and the measured negative U at 2 of 6 sites (with no value at 1). The mean of its two levels was 1.22 eV too low (27% of the gap). This is no independent check. "}], "members": [{"member": "0%: a dangling bond on N, backed by three Ga, with GaN", "note": "At mid-gap HSE06 has the charge −1 when bare, and 0 with the passivant. The stack was built round an H atom at this site, so a larger passivant may have less room than one that was there as the insulator grew. In HSE06's charge −1 the passivant has left the defect's own atoms, and bonds to Ga24 and Si196. In HSE06's charge −2 the passivant has left the defect's own atoms, and bonds to Ga24 and Si196. With the passivant: In HSE06's charge −1 and −2 every held start rebonded, so that the defect left the site at which it was made, or spread into the glass. A level to a charge that stayed includes that rearrangement, which needn't be undone when the carrier returns.", "HSE06": -1.49, "HISS": -1.7, "r²SCAN": -1.53}, {"member": "25%: a dangling bond on N, backed by two Ga and one Al, with Al₀.₂₅Ga₀.₇₅N", "note": "At mid-gap HSE06 has the charge −1 when bare, and 0 with the passivant. The stack was built round an H atom at this site, so a larger passivant may have less room than one that was there as the insulator grew. In HSE06's charge −1 the passivant has left the defect's own atoms, and bonds to Ga24 and Si196. In HSE06's charge −2 the passivant has left the defect's own atoms, and bonds to Ga24 and Si196. With the passivant: In HSE06's charge −1 and −2 every held start rebonded, so that the defect left the site at which it was made, or spread into the glass. A level to a charge that stayed includes that rearrangement, which needn't be undone when the carrier returns. With the passivant: In r²SCAN charge +3 lies 2.44 eV lower, by its relaxation alone, once the defect has moved to a site nearby, which isn't counted here. With the passivant: In HSE06's charge +4 and +2 the stack's own anions have bonded to each other (N237–N263, N263–N268 and N256–N268), which takes two holes. A level that makes such a bond may be the stack's own, and the search reaches it beside only some defects. ", "HSE06": -1.37, "HISS": -1.64, "r²SCAN": -1.51}], "agreement": {"margin": 0.05, "all methods": {"on_each_member's_sign": {"agree": 2, "disagree": 0}, "on_each_pair's_order": {"agree": 0, "disagree": 0, "too_close_to_tell": 1}}, "HISS against HSE06": {"on_each_member's_sign": {"agree": 2, "disagree": 0}, "on_each_pair's_order": {"agree": 1, "disagree": 0}, "mean_difference": -0.24, "mean_absolute_difference_as_percent_of_the_mean_size": 16.8, "mean_absolute_difference_in_changes_between_members_as_percent_of_their_mean_size": 50.0}, "r²SCAN against HSE06": {"on_each_member's_sign": {"agree": 2, "disagree": 0}, "on_each_pair's_order": {"agree": 0, "disagree": 0, "too_close_to_tell": 1}, "mean_difference": -0.09, "mean_absolute_difference_as_percent_of_the_mean_size": 6.3, "mean_absolute_difference_in_changes_between_members_as_percent_of_their_mean_size": 83.3}}}, {"quantity": "the level 0/−1 with the passivant, in eV over the valence edge of the material that each member names", "methods_and_checks": [{"for": ["0%: a dangling bond on N, backed by three Ga, with GaN"], "about": "Plane-wave PAW DFT, with waves that fade out about a cutoff of 510 eV and end at 561, the one k-point (¼, ¼, ¼) and 0.01 eV of Gaussian smearing. The meta-GGA r²SCAN and the screened hybrid HSE06 each relaxed all the atoms, at a fixed lattice. The learned potential PET-MAD proposed the forms. Each defect is in its lowest held charge, and a group such as OH is whole unless a note says otherwise. A layer's band edges are calculated apart, in the same functional on a k-mesh, and lined up by the potential at its inner atoms. They are the bulk material's, and lack a thin layer's confinement, though a monolayer's are those of the lone sheet. A crystal's have r²SCAN's shift from spin–orbit coupling, which nothing else has, and a glass's lie in the tails of its bands. Against 10 measured activation energies of H₂'s reaction with dangling bonds and of the H's loss, with zero-point terms, HSE06 was 0.35 eV off on average (16% of their size). That missed our marks, but beat predicting no change between like cases. The others' mean misses were: HISS 0.36 eV (17%), r²SCAN 0.39 eV (18%). At the Si and Ge of a channel, its barriers counted from H₂ in the gas were on average 0.33 eV too low (21%), and its energies to free an H atom 0.48 eV too high (18%). Some of the measured barriers count from H₂ dissolved in the oxide, which could move that first error by 0.1 eV (6%) either way. Those are all in Si, SiGe, SiC or SiO₂, and no other material's, passivant's or step's energy was checked. r²SCAN's anharmonic X–H stretches were on average 2.6% from 12 measured ones, some of them on free surfaces. That failed our check, as it did no better between like cases than predicting no change. Against 10 measured levels of dangling bonds at Si and SiC under SiO₂, HSE06 was 0.58 eV off on average (28% of the gap). That failed our check, as it did no better between like cases than predicting no change. On Si its +1/0 levels were on average 0.31 eV too low (28%), and its 0/−1 levels 0.13 eV too high (12%). On SiC those of a C adatom over a second-layer C, which may not be the measured centre, were 2.01 eV too high (62%). On the hollow site, which was tried afterwards, its +1/0 level was 0.43 eV too low (13%), and its 0/−1 level 0.92 eV too high (28%). Against 46 measured levels of main-group defects in bulk crystals, placed in the middle of such stacks' channels, HSE06 gave a value for 43, and was 0.13 eV off on average (7% of the gap). That missed our marks, but beat predicting no change between like cases. Against 24 measured levels of transition metals placed likewise, HSE06 was 0.18 eV off on average (13% of the gap). That passed our check. Against 9 measured levels in insulators, which are less surely assigned, HSE06 gave a value for 7, and was 0.54 eV off on average (8% of the insulator's calculated gap), mostly too low. That missed our marks, but beat predicting no change between like cases. Against 36 measured valence offsets at insulators, HSE06 was 0.73 eV off on average (36% of their size), mostly too low. That missed our marks, but beat predicting no change between like cases. HSE06's isotropic hyperfine couplings were a median of 22% from 9 measured ones. That missed our marks, but beat predicting no change between like cases. For Si₃N₄ on the polar faces of GaN, the HSE06 barrier for holes from amorphous Si₃N₄ into GaN, at its (0001) face, is 0.10 eV (23%) over the median of 4 laboratories' measurements, which span 1.6 eV. For Si₃N₄ on the polar faces of GaN, the HSE06 barrier for holes from GaN into amorphous Si₃N₄, at its (000-1) face, is 0.51 eV (11% of the latter layer's calculated gap) under the median of 2 laboratories' measurements. At the nitride's K centre (a dangling bond on Si with three N behind it), HSE06 had the neutral's spin on that Si, as measured, at 6 of 6 sites, and the measured negative U at 2 of 6 sites (with no value at 1). The mean of its two levels was 1.22 eV too low (27% of the gap). This is no independent check. "}, {"for": ["25%: a dangling bond on N, backed by two Ga and one Al, with Al₀.₂₅Ga₀.₇₅N"], "about": "Plane-wave PAW DFT, with waves that fade out about a cutoff of 510 eV and end at 561, the one k-point (¼, ¼, ¼) and 0.01 eV of Gaussian smearing. The meta-GGA r²SCAN and the screened hybrid HSE06 each relaxed all the atoms, at a fixed lattice. The learned potential PET-MAD proposed the forms. Each defect is in its lowest held charge, and a group such as OH is whole unless a note says otherwise. A layer's band edges are calculated apart, in the same functional on a k-mesh, and lined up by the potential at its inner atoms. They are the bulk material's, and lack a thin layer's confinement, though a monolayer's are those of the lone sheet. A crystal's have r²SCAN's shift from spin–orbit coupling, which nothing else has, and a glass's lie in the tails of its bands. Against 10 measured activation energies of H₂'s reaction with dangling bonds and of the H's loss, with zero-point terms, HSE06 was 0.35 eV off on average (16% of their size). That missed our marks, but beat predicting no change between like cases. The others' mean misses were: HISS 0.36 eV (17%), r²SCAN 0.39 eV (18%). At the Si and Ge of a channel, its barriers counted from H₂ in the gas were on average 0.33 eV too low (21%), and its energies to free an H atom 0.48 eV too high (18%). Some of the measured barriers count from H₂ dissolved in the oxide, which could move that first error by 0.1 eV (6%) either way. Those are all in Si, SiGe, SiC or SiO₂, and no other material's, passivant's or step's energy was checked. r²SCAN's anharmonic X–H stretches were on average 2.6% from 12 measured ones, some of them on free surfaces. That failed our check, as it did no better between like cases than predicting no change. Against 10 measured levels of dangling bonds at Si and SiC under SiO₂, HSE06 was 0.58 eV off on average (28% of the gap). That failed our check, as it did no better between like cases than predicting no change. On Si its +1/0 levels were on average 0.31 eV too low (28%), and its 0/−1 levels 0.13 eV too high (12%). On SiC those of a C adatom over a second-layer C, which may not be the measured centre, were 2.01 eV too high (62%). On the hollow site, which was tried afterwards, its +1/0 level was 0.43 eV too low (13%), and its 0/−1 level 0.92 eV too high (28%). Against 46 measured levels of main-group defects in bulk crystals, placed in the middle of such stacks' channels, HSE06 gave a value for 43, and was 0.13 eV off on average (7% of the gap). That missed our marks, but beat predicting no change between like cases. Against 24 measured levels of transition metals placed likewise, HSE06 was 0.18 eV off on average (13% of the gap). That passed our check. Against 9 measured levels in insulators, which are less surely assigned, HSE06 gave a value for 7, and was 0.54 eV off on average (8% of the insulator's calculated gap), mostly too low. That missed our marks, but beat predicting no change between like cases. Against 36 measured valence offsets at insulators, HSE06 was 0.73 eV off on average (36% of their size), mostly too low. That missed our marks, but beat predicting no change between like cases. HSE06's isotropic hyperfine couplings were a median of 22% from 9 measured ones. That missed our marks, but beat predicting no change between like cases. For Si₃N₄ on the polar faces of Al₀.₂₅Ga₀.₇₅N, the HSE06 barrier for holes from Al₀.₂₅Ga₀.₇₅N into amorphous Si₃N₄, at its (0001) face, is 0.83 eV (19% of the latter layer's calculated gap) under one laboratory's measurement. For Si₃N₄ on the polar faces of Al₀.₂₅Ga₀.₇₅N, the HSE06 barrier for electrons from Al₀.₂₅Ga₀.₇₅N into amorphous Si₃N₄, at its (0001) face, is 0.70 eV (94%) over one laboratory's measurement. At the nitride's K centre (a dangling bond on Si with three N behind it), HSE06 had the neutral's spin on that Si, as measured, at 6 of 6 sites, and the measured negative U at 2 of 6 sites (with no value at 1). The mean of its two levels was 1.22 eV too low (27% of the gap). This is no independent check. "}], "members": [{"member": "0%: a dangling bond on N, backed by three Ga, with GaN", "note": "The stack was built round an H atom at this site, so a larger passivant may have less room than one that was there as the insulator grew. In HSE06's charge −1 the passivant has left the defect's own atoms, and bonds to Ga24 and Si196. In HSE06's charge −2 the passivant has left the defect's own atoms, and bonds to Ga24 and Si196. With the passivant: In HSE06's charge −1 and −2 every held start rebonded, so that the defect left the site at which it was made, or spread into the glass. A level to a charge that stayed includes that rearrangement, which needn't be undone when the carrier returns.", "HSE06": 1.75, "HISS": 1.89, "TASK": 1.31, "r²SCAN": 1.05}, {"member": "25%: a dangling bond on N, backed by two Ga and one Al, with Al₀.₂₅Ga₀.₇₅N", "note": "The stack was built round an H atom at this site, so a larger passivant may have less room than one that was there as the insulator grew. In HSE06's charge −1 the passivant has left the defect's own atoms, and bonds to Ga24 and Si196. In HSE06's charge −2 the passivant has left the defect's own atoms, and bonds to Ga24 and Si196. With the passivant: In HSE06's charge −1 and −2 every held start rebonded, so that the defect left the site at which it was made, or spread into the glass. A level to a charge that stayed includes that rearrangement, which needn't be undone when the carrier returns. With the passivant: In r²SCAN charge +3 lies 2.44 eV lower, by its relaxation alone, once the defect has moved to a site nearby, which isn't counted here. With the passivant: In HSE06's charge +4 and +2 the stack's own anions have bonded to each other (N237–N263, N263–N268 and N256–N268), which takes two holes. A level that makes such a bond may be the stack's own, and the search reaches it beside only some defects. ", "HSE06": 1.91, "HISS": 2.1, "TASK": 1.49, "r²SCAN": 1.21}], "agreement": {"margin": 0.05, "HISS against HSE06": {"on_each_member's_sign": {"agree": 2, "disagree": 0}, "on_each_pair's_order": {"agree": 1, "disagree": 0}, "mean_difference": 0.165, "mean_absolute_difference_as_percent_of_the_mean_size": 9.0, "mean_absolute_difference_in_changes_between_members_as_percent_of_their_mean_size": 31.3}, "TASK against HSE06": {"on_each_member's_sign": {"agree": 2, "disagree": 0}, "on_each_pair's_order": {"agree": 1, "disagree": 0}, "mean_difference": -0.43, "mean_absolute_difference_as_percent_of_the_mean_size": 23.5, "mean_absolute_difference_in_changes_between_members_as_percent_of_their_mean_size": 12.5}, "r²SCAN against HSE06": {"on_each_member's_sign": {"agree": 2, "disagree": 0}, "on_each_pair's_order": {"agree": 1, "disagree": 0}, "mean_difference": -0.7, "mean_absolute_difference_as_percent_of_the_mean_size": 38.3, "mean_absolute_difference_in_changes_between_members_as_percent_of_their_mean_size": 0.0}}}, {"quantity": "the level −1/−2 with the passivant, in eV over the valence edge of the material that each member names", "methods_and_checks": [{"for": ["0%: a dangling bond on N, backed by three Ga, with GaN"], "about": "Plane-wave PAW DFT, with waves that fade out about a cutoff of 510 eV and end at 561, the one k-point (¼, ¼, ¼) and 0.01 eV of Gaussian smearing. The meta-GGA r²SCAN and the screened hybrid HSE06 each relaxed all the atoms, at a fixed lattice. The learned potential PET-MAD proposed the forms. Each defect is in its lowest held charge, and a group such as OH is whole unless a note says otherwise. A layer's band edges are calculated apart, in the same functional on a k-mesh, and lined up by the potential at its inner atoms. They are the bulk material's, and lack a thin layer's confinement, though a monolayer's are those of the lone sheet. A crystal's have r²SCAN's shift from spin–orbit coupling, which nothing else has, and a glass's lie in the tails of its bands. Against 10 measured activation energies of H₂'s reaction with dangling bonds and of the H's loss, with zero-point terms, HSE06 was 0.35 eV off on average (16% of their size). That missed our marks, but beat predicting no change between like cases. The others' mean misses were: HISS 0.36 eV (17%), r²SCAN 0.39 eV (18%). At the Si and Ge of a channel, its barriers counted from H₂ in the gas were on average 0.33 eV too low (21%), and its energies to free an H atom 0.48 eV too high (18%). Some of the measured barriers count from H₂ dissolved in the oxide, which could move that first error by 0.1 eV (6%) either way. Those are all in Si, SiGe, SiC or SiO₂, and no other material's, passivant's or step's energy was checked. r²SCAN's anharmonic X–H stretches were on average 2.6% from 12 measured ones, some of them on free surfaces. That failed our check, as it did no better between like cases than predicting no change. Against 10 measured levels of dangling bonds at Si and SiC under SiO₂, HSE06 was 0.58 eV off on average (28% of the gap). That failed our check, as it did no better between like cases than predicting no change. On Si its +1/0 levels were on average 0.31 eV too low (28%), and its 0/−1 levels 0.13 eV too high (12%). On SiC those of a C adatom over a second-layer C, which may not be the measured centre, were 2.01 eV too high (62%). On the hollow site, which was tried afterwards, its +1/0 level was 0.43 eV too low (13%), and its 0/−1 level 0.92 eV too high (28%). Against 46 measured levels of main-group defects in bulk crystals, placed in the middle of such stacks' channels, HSE06 gave a value for 43, and was 0.13 eV off on average (7% of the gap). That missed our marks, but beat predicting no change between like cases. Against 24 measured levels of transition metals placed likewise, HSE06 was 0.18 eV off on average (13% of the gap). That passed our check. Against 9 measured levels in insulators, which are less surely assigned, HSE06 gave a value for 7, and was 0.54 eV off on average (8% of the insulator's calculated gap), mostly too low. That missed our marks, but beat predicting no change between like cases. Against 36 measured valence offsets at insulators, HSE06 was 0.73 eV off on average (36% of their size), mostly too low. That missed our marks, but beat predicting no change between like cases. HSE06's isotropic hyperfine couplings were a median of 22% from 9 measured ones. That missed our marks, but beat predicting no change between like cases. For Si₃N₄ on the polar faces of GaN, the HSE06 barrier for holes from amorphous Si₃N₄ into GaN, at its (0001) face, is 0.10 eV (23%) over the median of 4 laboratories' measurements, which span 1.6 eV. For Si₃N₄ on the polar faces of GaN, the HSE06 barrier for holes from GaN into amorphous Si₃N₄, at its (000-1) face, is 0.51 eV (11% of the latter layer's calculated gap) under the median of 2 laboratories' measurements. At the nitride's K centre (a dangling bond on Si with three N behind it), HSE06 had the neutral's spin on that Si, as measured, at 6 of 6 sites, and the measured negative U at 2 of 6 sites (with no value at 1). The mean of its two levels was 1.22 eV too low (27% of the gap). This is no independent check. "}, {"for": ["25%: a dangling bond on N, backed by two Ga and one Al, with Al₀.₂₅Ga₀.₇₅N"], "about": "Plane-wave PAW DFT, with waves that fade out about a cutoff of 510 eV and end at 561, the one k-point (¼, ¼, ¼) and 0.01 eV of Gaussian smearing. The meta-GGA r²SCAN and the screened hybrid HSE06 each relaxed all the atoms, at a fixed lattice. The learned potential PET-MAD proposed the forms. Each defect is in its lowest held charge, and a group such as OH is whole unless a note says otherwise. A layer's band edges are calculated apart, in the same functional on a k-mesh, and lined up by the potential at its inner atoms. They are the bulk material's, and lack a thin layer's confinement, though a monolayer's are those of the lone sheet. A crystal's have r²SCAN's shift from spin–orbit coupling, which nothing else has, and a glass's lie in the tails of its bands. Against 10 measured activation energies of H₂'s reaction with dangling bonds and of the H's loss, with zero-point terms, HSE06 was 0.35 eV off on average (16% of their size). That missed our marks, but beat predicting no change between like cases. The others' mean misses were: HISS 0.36 eV (17%), r²SCAN 0.39 eV (18%). At the Si and Ge of a channel, its barriers counted from H₂ in the gas were on average 0.33 eV too low (21%), and its energies to free an H atom 0.48 eV too high (18%). Some of the measured barriers count from H₂ dissolved in the oxide, which could move that first error by 0.1 eV (6%) either way. Those are all in Si, SiGe, SiC or SiO₂, and no other material's, passivant's or step's energy was checked. r²SCAN's anharmonic X–H stretches were on average 2.6% from 12 measured ones, some of them on free surfaces. That failed our check, as it did no better between like cases than predicting no change. Against 10 measured levels of dangling bonds at Si and SiC under SiO₂, HSE06 was 0.58 eV off on average (28% of the gap). That failed our check, as it did no better between like cases than predicting no change. On Si its +1/0 levels were on average 0.31 eV too low (28%), and its 0/−1 levels 0.13 eV too high (12%). On SiC those of a C adatom over a second-layer C, which may not be the measured centre, were 2.01 eV too high (62%). On the hollow site, which was tried afterwards, its +1/0 level was 0.43 eV too low (13%), and its 0/−1 level 0.92 eV too high (28%). Against 46 measured levels of main-group defects in bulk crystals, placed in the middle of such stacks' channels, HSE06 gave a value for 43, and was 0.13 eV off on average (7% of the gap). That missed our marks, but beat predicting no change between like cases. Against 24 measured levels of transition metals placed likewise, HSE06 was 0.18 eV off on average (13% of the gap). That passed our check. Against 9 measured levels in insulators, which are less surely assigned, HSE06 gave a value for 7, and was 0.54 eV off on average (8% of the insulator's calculated gap), mostly too low. That missed our marks, but beat predicting no change between like cases. Against 36 measured valence offsets at insulators, HSE06 was 0.73 eV off on average (36% of their size), mostly too low. That missed our marks, but beat predicting no change between like cases. HSE06's isotropic hyperfine couplings were a median of 22% from 9 measured ones. That missed our marks, but beat predicting no change between like cases. For Si₃N₄ on the polar faces of Al₀.₂₅Ga₀.₇₅N, the HSE06 barrier for holes from Al₀.₂₅Ga₀.₇₅N into amorphous Si₃N₄, at its (0001) face, is 0.83 eV (19% of the latter layer's calculated gap) under one laboratory's measurement. For Si₃N₄ on the polar faces of Al₀.₂₅Ga₀.₇₅N, the HSE06 barrier for electrons from Al₀.₂₅Ga₀.₇₅N into amorphous Si₃N₄, at its (0001) face, is 0.70 eV (94%) over one laboratory's measurement. At the nitride's K centre (a dangling bond on Si with three N behind it), HSE06 had the neutral's spin on that Si, as measured, at 6 of 6 sites, and the measured negative U at 2 of 6 sites (with no value at 1). The mean of its two levels was 1.22 eV too low (27% of the gap). This is no independent check. "}], "members": [{"member": "0%: a dangling bond on N, backed by three Ga, with GaN", "note": "The stack was built round an H atom at this site, so a larger passivant may have less room than one that was there as the insulator grew. In HSE06's charge −1 the passivant has left the defect's own atoms, and bonds to Ga24 and Si196. In HSE06's charge −2 the passivant has left the defect's own atoms, and bonds to Ga24 and Si196. With the passivant: In HSE06's charge −1 and −2 every held start rebonded, so that the defect left the site at which it was made, or spread into the glass. A level to a charge that stayed includes that rearrangement, which needn't be undone when the carrier returns.", "HSE06": 1.95, "HISS": 2.37, "TASK": 1.55, "r²SCAN": 1.46}, {"member": "25%: a dangling bond on N, backed by two Ga and one Al, with Al₀.₂₅Ga₀.₇₅N", "note": "The stack was built round an H atom at this site, so a larger passivant may have less room than one that was there as the insulator grew. In HSE06's charge −1 the passivant has left the defect's own atoms, and bonds to Ga24 and Si196. In HSE06's charge −2 the passivant has left the defect's own atoms, and bonds to Ga24 and Si196. With the passivant: In HSE06's charge −1 and −2 every held start rebonded, so that the defect left the site at which it was made, or spread into the glass. A level to a charge that stayed includes that rearrangement, which needn't be undone when the carrier returns. With the passivant: In r²SCAN charge +3 lies 2.44 eV lower, by its relaxation alone, once the defect has moved to a site nearby, which isn't counted here. With the passivant: In HSE06's charge +4 and +2 the stack's own anions have bonded to each other (N237–N263, N263–N268 and N256–N268), which takes two holes. A level that makes such a bond may be the stack's own, and the search reaches it beside only some defects. ", "HSE06": 1.98, "HISS": 2.44, "TASK": 1.51, "r²SCAN": 1.5}], "agreement": {"margin": 0.05, "HISS against HSE06": {"on_each_member's_sign": {"agree": 2, "disagree": 0}, "on_each_pair's_order": {"agree": 0, "disagree": 0, "too_close_to_tell": 1}, "mean_difference": 0.44, "mean_absolute_difference_as_percent_of_the_mean_size": 22.4, "mean_absolute_difference_in_changes_between_members_as_percent_of_their_mean_size": null}, "TASK against HSE06": {"on_each_member's_sign": {"agree": 2, "disagree": 0}, "on_each_pair's_order": {"agree": 0, "disagree": 0, "too_close_to_tell": 1}, "mean_difference": -0.435, "mean_absolute_difference_as_percent_of_the_mean_size": 22.1, "mean_absolute_difference_in_changes_between_members_as_percent_of_their_mean_size": null}, "r²SCAN against HSE06": {"on_each_member's_sign": {"agree": 2, "disagree": 0}, "on_each_pair's_order": {"agree": 0, "disagree": 0, "too_close_to_tell": 1}, "mean_difference": -0.485, "mean_absolute_difference_as_percent_of_the_mean_size": 24.7, "mean_absolute_difference_in_changes_between_members_as_percent_of_their_mean_size": null}}}]}